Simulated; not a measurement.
{"formula": "Na2CuMgCl5", "space_group": "Cmc2_1", "property": "spin–orbit splittings at the band edges", "method": {"name": "r²SCAN with spin–orbit coupling", "program": "dft", "known_error": "In our tests on 11 semiconductors with no atom heavier than tellurium, r²SCAN's split-off energies were typically 5% under the measured ones (in Carrier and Wei, arXiv:cond-mat/0403409), while its gaps are usually too narrow, and its spin splittings have had only one test against measurement (Sakano et al., arXiv:1205.3005)."}, "notes": ["The bands, and so the gap, were made self-consistent with spin–orbit coupling, with no atom moved.", "Coordinates of k are in the reciprocal axes of the conventional cell.", "The remaining notes are on the crystal's structure and ground state.", "r²SCAN binds monovalent Cu in halides too weakly against divalent Cu and the metal, by 0.3 to 0.5 eV for each Cu atom in our tests against measurement. So it makes the real CuCl, CuBr and CuI unstable, and halides with less Cu too stable.", "r²SCAN puts Cu's and Ag's filled d levels too high, so such a compound's gap is typically 1 to 2 eV too narrow, and can close."], "structure": {"cell": {"a": 3.748, "b": 16.403, "c": 12.587}, "sites": [["Na", "4a", 0, 0.0885, 0], ["Na", "4a", 0, 0.1259, 0.3345], ["Cu", "4a", 0, 0.4434, 0.2277], ["Mg", "4a", 0, 0.2174, 0.629], ["Cl", "4a", 0, 0.0642, 0.6212], ["Cl", "4a", 0, 0.2758, 0.9929], ["Cl", "4a", 0, 0.2923, 0.2644], ["Cl", "4a", 0, 0.3661, 0.6524], ["Cl", "4a", 0, 0.4976, 0.8866]], "relaxed_in": "r²SCAN", "starting_structure": "a calculated one from the Alexandria database"}, "values": {"r²SCAN_gap_without_the_coupling_eV": 2.58, "r²SCAN_gap_with_the_coupling_eV": 2.54, "valence_top_at": "near k = (0.06, 1, 0)", "conduction_bottom_at": "Γ", "valence_spin_splitting_meV": 69, "valence_spin_splitting_coefficient_α_eV_Å": 0.41, "conduction_spin_splitting_meV": 0, "conduction_spin_splitting_coefficient_α_eV_Å": "under 0.05"}, "ground_state": {"method": "r²SCAN", "program": "dft", "energy_above_hull_meV_per_atom": 38, "magnetic_order": "none"}, "notes_on_the_results": {"notes": ["Without the coupling, neither edge is a threefold level that lies clear of the other bands, so no split-off energy is given.", "Spins at the valence edge: the band's two branches lie 69 meV apart. The edge lies 0.093 Å⁻¹ from the zone-boundary point k = (0, 1, 0), where time reversal makes them meet, and 24 meV higher than the band there. Near that point they part by 2αk, with a linear coefficient α of 0.41 eV Å along [1 0 0] and next to nothing across it. The spins keep mostly to one axis, along [0 1 0]. Their component along it makes up 100% of their squared length, with each direction of k weighted by its splitting squared. Rashba's pattern makes up 50% of the spins' squared length, with the same weights.", "Spins at the conduction edge: the band's two branches lie within 1 meV of each other. Near Γ they have no splitting that is linear in k, or one with a coefficient under 0.05 eV Å."]}, "run_times": {"this_property": ["r²SCAN+SOC single point with band energies (18 atoms, 24 k-points, with a search for the band edges over many further k-points): 2.2 min on 16 vCPUs (Intel Xeon)."]}}